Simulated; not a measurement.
{"series": "Ni(CO)4* → Ni(CO)3* + CO* on NiSi(111)", "what_changes": "the layer that covers the face", "about": "These values are gathered from the members' own records, and the series may have further members that aren't given here. A pair of members is compared in the methods that have both. The methods disagree on it if two put it in opposite orders, each by more than any stated margin, and it's otherwise too close to tell if one is within that margin. Signs are counted likewise. A percentage is null where the mean size is within the margin. Agreement between methods doesn't show that they're right.", "quantities": [{"quantity": "the top above the free molecule, in eV", "methods_and_checks": ["Plane-wave PAW DFT. rev-vdW-DF2 made the structures and vibrations, from starts that learned potentials proposed, and r²SCAN+rVV10, optB88-vdW and RPBE are single points on those structures. optB88-vdW is close kin to rev-vdW-DF2, so their agreement shows little. RPBE has no dispersion, so it binds large fragments too weakly, to the slab and to each other. A star marks what is adsorbed. Energies are electronic, with no zero-point energy unless they say so. PET-MAD ran with D3 dispersion. A covered cell keeps its whole layer, and no barrier to getting through that is counted. Against 15 barriers of small molecules on Ru, Rh, Ir and NiAl, derived from measurements (three are those of functionals that match molecular beams, one of them RPBE), the mean absolute error was 0.41 eV (46% of the mean size) in rev-vdW-DF2, 0.50 (55%) in r²SCAN+rVV10, 0.35 (39%) in optB88-vdW and 0.16 (18%) in RPBE. On average rev-vdW-DF2 put the 7 from the gas 0.56 eV (77%) too low, the 5 splittings on the surface 0.29 eV (31%) too low and the 3 recombinations 0.28 eV (22%) too high. In rev-vdW-DF2, 29 differences between them of over 0.2 eV (0.87 on average) were 58% off, and 86% had the right sign. So rev-vdW-DF2 missed our pass mark (0.2 eV and 25%, with differences under 50% off and 85% right in sign). RPBE met it. Trends between faces are barely tested. No measured case had a halogen, a precursor or a large ligand, or was on Mo or a silicide. That check is of clean faces. Among spectators only two values were checked, water's binding among O on Ru and CO's barrier to burning among O on Rh (with 0.44 of a layer, against the measured 0.5), and the mean absolute error was 0.18 eV (20% of the mean size) in rev-vdW-DF2, 0.33 (37%) in r²SCAN+rVV10, 0.18 (21%) in optB88-vdW and 0.27 (30%) in RPBE. These are too few for a pass."], "members": [{"member": "none", "note": "The Ni–C distance is already 2.46 Å in the minimum before this saddle, which is past what counts as a bond.", "rev-vdW-DF2": -0.93, "r²SCAN+rVV10": -1.26, "optB88-vdW": -0.82, "RPBE": 0.71}, {"member": "H*, 3 in the cell, or 2.6 a nm²", "note": "On the lowest proposed path DFT couldn't converge this step's saddle, so the barrier is only an estimate, which may be too high or too low. Its own record lists doubts.", "rev-vdW-DF2": -0.82, "r²SCAN+rVV10": -1.0, "optB88-vdW": -0.8, "RPBE": 0.55}, {"member": "N(CH3)2*, 3 in the cell, or 2.6 a nm²", "note": "Its own record lists doubts. ", "rev-vdW-DF2": -0.04, "r²SCAN+rVV10": -0.27, "optB88-vdW": -0.07, "RPBE": 2.1}, {"member": "Si*, 3 in the cell, or 2.6 a nm²", "note": "On the lowest proposed path DFT couldn't converge this step's saddle, so the barrier is only an estimate, which may be too high or too low. Its own record lists doubts.", "r²SCAN+rVV10": 0.2, "optB88-vdW": 0.24, "RPBE": 1.34}, {"member": "CH3*, 4 in the cell, or 3.5 a nm²", "note": "Its own record lists doubts. ", "rev-vdW-DF2": 0.06, "r²SCAN+rVV10": -0.07, "optB88-vdW": 0.01, "RPBE": 1.57}, {"member": "I*, 5 in the cell, or 4.3 a nm²", "note": "Its own record lists doubts.", "rev-vdW-DF2": 0.13, "r²SCAN+rVV10": -0.08, "optB88-vdW": 0.1, "RPBE": 2.24}, {"member": "Cl*, 6 in the cell, or 5.2 a nm²", "note": "On the lowest proposed path DFT found no saddle, and its start relaxed straight to the products. Its own record lists doubts. ", "rev-vdW-DF2": 0.53, "r²SCAN+rVV10": 0.43, "optB88-vdW": 0.48, "RPBE": 2.25}, {"member": "Si*, 6 in the cell, or 5.2 a nm²", "note": "On the lowest proposed path DFT found no saddle, and its start relaxed straight to the products. Its own record lists doubts.", "rev-vdW-DF2": -0.18, "r²SCAN+rVV10": -0.35, "optB88-vdW": -0.25, "RPBE": 0.64}, {"member": "CO*, 8 in the cell, or 6.9 a nm²", "note": "Its own record lists doubts. ", "rev-vdW-DF2": -0.09, "r²SCAN+rVV10": -0.3, "optB88-vdW": -0.13, "RPBE": 1.99}, {"member": "Ni*, 9 in the cell, or 7.8 a nm²", "note": "The saddle's mode hardly changes the reacting Ni–C distance, so it's mainly another motion, such as a turn, a slide or an approach to the slab. Its own record lists doubts.", "rev-vdW-DF2": -2.57, "r²SCAN+rVV10": -3.13, "optB88-vdW": -2.54, "RPBE": -1.22}]}]}